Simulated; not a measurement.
{"formula": "BaCa2LaAu4", "space_group": "R-3m", "property": "orbital make-up of the electronic states", "method": {"name": "r²SCAN, with Löwdin's projections of the states", "program": "our DFT code", "known_error": "In our tests on 61 crystals, our DFT code and VASP agreed within 0.05 eV on a centre and 1 point on a share nine times in ten, but another choice of orbitals often changes a share by 10 to 60% of itself, and typically moves a centre by 0.1 eV, or by 0.3 for an early metal's d and 0.7 for a metal's p."}, "notes": ["Our DFT code projects the states on free atoms' orbitals, made orthogonal by Löwdin's method, and our own script averages over energy, so counts and shares are approximate.", "A shell's centre is the mean energy of the middle 80% of its filled states, over all its element's atoms, and its marks are the means around their 10% and 90% points. Its count includes its share of the bonds, so a formally empty shell has one too.", "Energies are from the Fermi level, and states are counted down to −12 eV, or −17 for Ba 5p and La 5d. A shell may have gaps between its marks, so its centre is a mean and needn't be a level. Weight in a distant band can pull a mark far out, and the centre too.", "Densities of states are of both spins, and are converged to about 5%, except beside narrow peaks and in dips. Those at the Fermi level are averaged over about 0.1 eV, so beside a steep edge they take in its tail.", "The rest of the states lies in shells that aren't named, such as most elements' outer s, or in no orbital, as between the atoms. Most metals' empty p shells aren't projected on, so their neighbours' counts and shares take in part of that weight.", "The empty d shells of Ba and Ca are projected on for the shares, and not for the counts.", "The d shells of Ba, Ca and La are wide enough to take in part of the neighbours' states, so their weight in the filled states and at the Fermi level can be too high.", "The f shell of La is empty in the free atom, so its count is mixed in from other states, and its weight in the filled states and at the Fermi level depends much on the projection.", "These states are calculated without spin–orbit coupling, which would split Au 5d and Ba 5p."], "structure": {"cell": {"a": 5.156, "c": 28.354}, "sites": [["Ba", "3a", 0, 0, 0], ["Ca", "6c", 0, 0, 0.2439], ["La", "3b", 0, 0, 0.5], ["Au", "6c", 0, 0, 0.124], ["Au", "6c", 0, 0, 0.3925]], "relaxed_in": "r²SCAN", "starting_structure": "a calculated one from the Alexandria database"}, "values": {"filled_shells": {"Ba 5p": {"electrons_per_atom": 6.0, "centre_eV": -13.92, "lower_mark_eV": -14.0, "upper_mark_eV": -13.9}, "La 5d": {"electrons_per_atom": 2.7, "centre_eV": -2.39, "lower_mark_eV": -5.3, "upper_mark_eV": -0.2}, "La 4f": {"electrons_per_atom": 0.2, "centre_eV": -2.75, "lower_mark_eV": -5.0, "upper_mark_eV": -0.1}, "Au 5d": {"electrons_per_atom": 9.8, "centre_eV": -4.69, "lower_mark_eV": -5.2, "upper_mark_eV": -4.1}}, "states_at_the_fermi_level_per_eV_per_atom": 0.56, "mean_states_per_eV_per_atom_in_ranges_from_the_fermi_level": {"−1.5 to 0 eV": 0.4, "−0.3 to 0 eV": 0.68, "0 to 0.3 eV": 0.65, "0 to 1.5 eV": 0.68}, "shares_at_the_fermi_level_percent": {"La 5d": 24, "Ba 5d": 18, "Ca 3d": 17, "Au 5d": 4, "La 4f": 3, "the rest": 35}, "states_at_the_fermi_level_per_eV_per_atom_of_its_element": {"Ba 5d": 0.79, "Ca 3d": 0.38, "La 5d": 1.06, "La 4f": 0.12, "Au 5d": 0.049}}, "ground_state": {"method": "r²SCAN", "program": "our DFT code", "energy_above_hull_meV_per_atom": 51, "magnetic_order": "none"}, "notes_on_the_results": {"notes": ["Within 1.5 eV of the Fermi level the density of states, per eV and atom and averaged over about 0.1 eV, is highest (1.06) at the upper end of that range. Within 1.5 eV of the Fermi level it is lowest (0.099) at the lower end of that range."]}, "run_times": {"this_property": ["Our DFT code, r²SCAN single point with density of states, 2 runs (8 atoms, 8×8×8 k-mesh, 15×15×15 k-mesh for the density of states): 32 s each on 16 vCPUs (AMD EPYC).", "Of these, the runs added for the analysis of the shells (methods run: r²SCAN) used 8.5 vCPU-minutes.", "Of these, the runs added for the analysis of the Fermi level (methods run: r²SCAN) used 8.5 vCPU-minutes.", "A calculation may also rest on runs that weren't added for it."]}}